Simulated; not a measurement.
{"formula": "YAu", "space_group": "Pm-3m", "property": "relaxed structure and ground state", "method": {"name": "PBE", "program": "VASP 6.6.1", "in_general": "The crystal is relaxed with density functional theory in VASP, a plane-wave PAW code, using PBE, a GGA functional, with spin. DFT starts from a learned potential's guess (PET-MAD or PET-OMat) where that lies near the starting structure, and from the starting structure too where the guess goes far. A few collinear magnetic orders are tried wherever a moment survives, and the relaxation keeps the starting symmetry unless such an order lowers it. All this is at 0 K, for perfectly ordered crystals, without zero-point energy, spin–orbit coupling, a Hubbard U or long-range dispersion forces. VASP gives the energies, forces and stresses, and our own optimiser moves the atoms and the cell, with the stress corrected for the finite cutoff."}, "values": {"volume_Å3_per_atom": 23.44, "density_g_per_cm3": 10.13, "formation_energy_eV_per_atom": -0.877, "band_gap_eV": 0.0, "magnetic_order": "none"}, "structure": {"cell": {"a": 3.606}, "sites": [["Y", "1a", 0, 0, 0], ["Au", "1b", 0.5, 0.5, 0.5]], "relaxed_in": "PBE", "starting_structure": "a measured one from the Crystallography Open Database", "before_relaxation": {"space_group": "Pm-3m", "cell": {"a": 3.559}, "sites": [["Y", "1a", 0, 0, 0], ["Au", "1b", 0.5, 0.5, 0.5]]}}, "measured": ["Measured at an unlisted temperature: a = 3.559 Å (Chao et al., Journal of Applied Physics, 1963; COD 1510318). The relaxed volume is 4.0% larger."], "notes_on_the_results": {"notes": ["Relaxed YAu: space group Pm-3m, 2 atoms in the primitive cell, 23.44 Å³ per atom, 10.13 g/cm³", "Neighbours: Y has 8 Au at 3.12 Å and 6 Y at 3.61 Å. Au has 8 Y at 3.12 Å and 6 Au at 3.61 Å.", "Formation energy: −0.877 eV per atom, from hcp Y (space group P6_3/mmc) and fcc Au (space group Fm-3m).", "Magnetism: no moments. No lower state came from starting with parallel or opposed spins.", "Band gap (PBE): none, so it is a metal. The density of states at the Fermi level, averaged over about 0.1 eV, is 0.56 per eV per atom."]}, "run_times": {"this_calculation": ["VASP, PBE single point, 6 runs (light settings): from 10 s (2 atoms, 5×5×5 k-mesh, spin-polarised) to 38 s (4 atoms, 432 k-points, spin-polarised) on 16 vCPUs, summing to 2.2 min.", "The learned potential PET-OMat, finite-difference Hessian to precondition DFT's relaxation, 2 runs (2 atoms): 8 to 10 s each on 4 vCPUs (Intel Xeon).", "VASP, PBE relaxation, 2 runs (2 atoms): 14 s (2,916 k-points, 1 step) and 15 s (11×11×11 k-mesh, 2 steps) on 16 vCPUs (Intel Xeon).", "VASP, PBE single point with band energies (2 atoms, 11×11×11 k-mesh, bands at 118 k-points): 16 s on 16 vCPUs (AMD EPYC).", "Together these used 49 vCPU-minutes."]}}